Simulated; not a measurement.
{"step": "AlBrCl2* → AlBrCl* + Cl*", "face": "D0₂₃-ZrAl₃(110)", "about": "Part of a network of reactions for the thermal atomic layer deposition of ZrAl3 on itself. The slab was cut from the crystal at rev-vdW-DF2's lattice (a = 4.007, c = 17.296 Å), and is 8.6 Å thick, with its lowest 57% of atoms held and Al outermost. In rev-vdW-DF2 it had the lowest surface energy of 26 endings of 5 low-index faces that aren't polar, each in its smallest cell, at chemical potentials midway between those of the film's equilibria with its two neighbouring solids. In rev-vdW-DF2's tests of this slab with Cl, CO and an adatom, a finer k-mesh than the energies' moved an energy of adsorption by up to 0.03 eV (1.9%), a wider cell (where the site was the same) by 0.01 eV (0.7%), and more held layers by 0.05 eV (3.6%), where the percentages are of those energies' mean size. The film is taken to be this form of the crystal, though it may grow in another, or be amorphous.", "method": "Plane-wave PAW DFT in our DFT code. rev-vdW-DF2 made the structures and vibrations, from starts that learned potentials proposed, and r²SCAN+rVV10, optB88-vdW and RPBE are single points on those structures. optB88-vdW is close kin to rev-vdW-DF2, so their agreement shows little, and RPBE has no dispersion, so it binds large fragments too weakly. A star marks what is adsorbed. Each fragment is alone in its cell on a clean face, where a film that grows is crowded and rough. Energies are electronic, with no zero-point energy unless they say so. The slab is Al66Zr18, with its lowest 48 atoms held, in a cell of 1.47 nm² by 25 Å, with a dipole correction. Its k-mesh is 2×2 shifted for structures and 3×3 shifted for energies, which are extrapolated from a Gaussian smearing of 0.2 eV. Each energy had a search for lower electronic states. rev-vdW-DF2's also tested for a magnet, and the other methods have spin only where it found one. Wavenumbers are with the slab held still, so by the reduced mass the stretch of a bond to one of its atoms is too low, by up to about half where that atom is much the lighter. Reactants and products are each at their lowest found, and apart, from runs that aren't among those timed here. Free molecules and solids were relaxed in rev-vdW-DF2 too, in cells and meshes of their own, and each method has one cutoff for them and the slab. Atoms count as bonded within 1.22 times the sum of their covalent radii plus 0.1 Å, and hollows of different stacking aren't told apart.", "search": "The learned potential PET-MAD began 18 scans and 40 guesses with the bonds half made, and refined the lowest, which it also tried at 24 other places. Another learned potential climbed from 32 copies of the lowest tops. DFT tried 3 of the lowest paths, and a lower one may exist. Moves between sites and conformers are taken to be faster than the step. One calculator jumped between all these structures, which is the likely cause of any warning on its trajectory's energy.", "known_errors": ["Against 15 barriers of small molecules on Ru, Rh, Ir and NiAl, derived from measurements (three are those of functionals that match molecular beams, one of them RPBE), the mean absolute error was 0.41 eV (46% of the mean size) in rev-vdW-DF2, 0.50 (55%) in r²SCAN+rVV10, 0.35 (39%) in optB88-vdW and 0.16 (18%) in RPBE. On average rev-vdW-DF2 put the 7 from the gas 0.56 eV (77%) too low, the 5 splittings on the surface 0.29 eV (31%) too low and the 3 recombinations 0.28 eV (22%) too high. In rev-vdW-DF2, 29 differences between them of over 0.2 eV (0.87 on average) were 58% off, and 86% had the right sign. So rev-vdW-DF2 missed our pass mark (0.2 eV and 25%, with differences under 50% off and 85% right in sign). RPBE met it. Trends between faces are barely tested. No measured case had a halogen, a precursor or a large ligand, or was on Mo or a silicide.", "In all 26 whole reactions that were checked against tabulated enthalpies (of metal halides, carbonyls and RuO₄), all four methods put the way from the gaseous precursor to the film too far uphill, by a mean 1.6 to 1.9 eV a molecule (47% to 57% of the mean size). Their spread doesn't show this error, and how it's shared among the steps is unknown.", "A random 162 steps were searched again on PET-MAD alone, about three times as hard and from another seed. In rev-vdW-DF2 its top was over 0.1 eV lower (about 14% of a typical barrier) in 24, and that much higher in 11. Only 10 of the lower ones were converged saddles that lead to the products, and those were at most 0.5 eV lower.", "As a test of the program alone, VASP made r²SCAN+rVV10 single points on the same structures for 1099 steps of smaller fragments without spin. Its barriers differed from our DFT code's by a mean 0.004 eV (0.6% of their mean size), and by at most 0.03."], "outcome": "The top is a saddle that was converged on DFT's forces, with a negative curvature along its mode. DFT relaxations from its two sides gave the structures before and after it. Those could stop at 0.05 eV/Å, so either may be a shelf and no true minimum.", "top_above_the_reactants_eV": {"rev-vdW-DF2": 0.11, "r²SCAN+rVV10": 0.15, "optB88-vdW": 0.13, "RPBE": 0.11, "range": "0.04 eV, 32% of their mean size (0.04 eV without RPBE)"}, "top_above_the_free_molecule_eV": {"rev-vdW-DF2": -2.16, "r²SCAN+rVV10": -2.21, "optB88-vdW": -2.12, "RPBE": -1.29, "range": "0.92 eV, 47% of their mean size (0.09 eV without RPBE)", "signs": "agree"}, "reaction_energy_eV": {"rev-vdW-DF2": -0.05, "r²SCAN+rVV10": -0.01, "optB88-vdW": -0.01, "RPBE": -0.12, "range": "0.11 eV, of values near zero (0.04 eV without RPBE)", "signs": "too near zero to tell"}, "rates": {"about": "By transition-state theory, at kT/h over the highest in free energy of the top and the two sides, with no tunnelling, diffusion or count of equivalent paths. Where two fragments meet, a constant is per site, and is to be multiplied by both coverages. The adsorbate's atoms vibrate harmonically on a rigid slab, with imaginary modes and those under 50 cm⁻¹ raised to that, which understates the entropy of what is loosely bound.", "°C": [200, 300, 400], "forward": {"rev-vdW-DF2_zero_point_change_to_the_top_eV": -0.01, "rev-vdW-DF2_prefactor_over_the_top_at_300_°C_per_s": "5.5e+12", "log10_rate_constant_per_s": {"rev-vdW-DF2": [11.7, 11.9, 12.1], "r²SCAN+rVV10": [11.3, 11.6, 11.8], "optB88-vdW": [11.5, 11.7, 11.9], "RPBE": [11.7, 11.9, 12.0], "range": [0.4, 0.3, 0.3], "range_without_RPBE": [0.4, 0.3, 0.3]}}, "backward": {"rev-vdW-DF2_zero_point_change_to_the_top_eV": 0.0, "rev-vdW-DF2_prefactor_over_the_top_at_300_°C_per_s": "2.2e+12", "log10_rate_constant_per_s": {"rev-vdW-DF2": [10.7, 11.0, 11.2], "r²SCAN+rVV10": [10.7, 11.0, 11.2], "optB88-vdW": [10.9, 11.2, 11.3], "RPBE": [10.0, 10.4, 10.7], "range": [0.9, 0.8, 0.6], "range_without_RPBE": [0.2, 0.2, 0.1]}}, "from_the_gas": {"about": "Of an ideal gas that is trapped at every collision, and then either leaves or takes this step, on 15 sites a nm².", "collisions_per_site_and_s_at_10_Pa": [6100.0, 5500.0, 5100.0], "log10_chance_per_collision": {"rev-vdW-DF2": [0.0, 0.0, 0.0], "r²SCAN+rVV10": [0.0, 0.0, 0.0], "optB88-vdW": [0.0, 0.0, 0.0], "RPBE": [0.0, 0.0, 0.0], "range": [0.0, 0.0, 0.0], "range_without_RPBE": [0.0, 0.0, 0.0]}}}, "in_rev-vdW-DF2": {"apart": {"AlBrCl2*": "Al to 4 Al and 1 Zr; Cl to 1 Al (×2)", "AlBrCl*": "Al to 4 Al and 1 Zr; Br to 1 Al; Cl to 1 Al", "Cl*": "Cl to 2 Al"}, "along_the_path": {"before": {"eV_against_the_top_on_the_structures_mesh": -0.1, "parting_Al1–Cl4_Å": 2.38, "bonded": "Al to 3 Al and 1 Zr; Br to 1 Al; Cl to 1 Al (×2)"}, "top": {"eV_against_the_top_on_the_structures_mesh": 0.0, "parting_Al1–Cl4_Å": 2.97, "bonded": "Al to 4 Al and 1 Zr; Br to 1 Al; Cl to 1 Al (×2)"}, "after": {"eV_against_the_top_on_the_structures_mesh": -0.16, "parting_Al1–Cl4_Å": 3.74, "bonded": "Al to 4 Al and 1 Zr; Br to 1 Al; Cl to 1 Al; Cl to 2 Al"}}, "at_the_top": {"bonds_to_the_slab_Å": {"Al1–Zr(s)": [2.72], "Al1–Al(s)": [2.86, 2.92, 2.96, 3.06], "Br2–Al(s)": [2.85], "Cl3–Al(s)": [2.59], "Cl4–Al(s)": [2.26]}, "own_bonds_Å": {"Al1–Br2": 2.39, "Al1–Cl3": 2.24}, "bader_charge_e": -1.45, "bader_charges_e": {"Al1": 1.0, "Br2": -0.77, "Cl3": -0.85, "Cl4": -0.83}, "work_function_eV": {"clean": 4.21, "with_it": 4.57}, "d_band_centre_of_the_bonded_atoms_when_clean_eV": 1.24, "largest_move_of_a_slab_atom_Å": 0.12, "wavenumbers_cm-1": "79i 34 49 64 78 98 109 147 169 255 339 401", "structure_Å": "Al1 0.00 0.00 1.23; Br2 1.88 0.27 2.69; Cl3 -1.92 0.38 2.32; Cl4 -0.06 -2.83 2.13; Zr(s) 0.17 -0.02 -1.48; Al(s) 2.68 -0.47 0.06; Al(s) 0.73 -2.49 0.04; Al(s) -2.49 0.51 -0.21; Al(s) -0.40 2.59 -0.33"}}, "notes": ["No barrier was sought between the gas and its adsorbed state."], "run_times": ["a search for a fragment's poses with the learned potential PET-MAD (88 atoms): 478 s on 16 vCPUs (Intel Xeon).", "a search for a step's saddles with the learned potential PET-MAD (88 atoms): 461 s on 16 vCPUs (Intel Xeon).", "rev-vdW-DF2 search for a saddle and its ends in our DFT code, with the learned potential PET-MAD choosing the steps (88 atoms): 397 s on 16 vCPUs (AMD EPYC).", "rev-vdW-DF2 relaxation of a slab in our DFT code (84 atoms): 34 s on 16 vCPUs (Intel Xeon).", "rev-vdW-DF2 single point on a slab in our DFT code, with a search for lower electronic states, 3 runs (84 to 88 atoms): 63 to 276 s each on 16 vCPUs (AMD EPYC, Intel Xeon).", "r²SCAN+rVV10 single point on a slab in our DFT code, with a search for lower electronic states, 2 runs (84 to 88 atoms): 99 to 396 s each on 16 vCPUs (AMD EPYC, Intel Xeon).", "optB88-vdW single point on a slab in our DFT code, with a search for lower electronic states, 2 runs (84 to 88 atoms): 38 to 56 s each on 16 vCPUs (AMD EPYC, Intel Xeon).", "RPBE single point on a slab in our DFT code, with a search for lower electronic states, 2 runs (84 to 88 atoms): 31 to 36 s each on 16 vCPUs (AMD EPYC, Intel Xeon).", "searches for saddles and their ends with a learned potential, and not DFT (88 atoms): 21 s on one shared H100.", "rev-vdW-DF2 force constants of an adsorbate by finite differences in our DFT code (88 atoms): 909 s on 16 vCPUs (Intel Xeon)."]}